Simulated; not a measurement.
{"formula": "Ba2BiNbO6", "space_group": "R-3", "property": "Seebeck coefficient against doping and temperature", "of": {"carriers": "holes"}, "method": {"name": "Boltzmann equation at a constant relaxation time, on HSE06's bands with spin–orbit coupling, as our own script fitted them to its levels and r²SCAN's", "program": "The DFT code and BoltzTraP2 26.3.1", "known_error": "In our only tests with gaps over 1 eV in r²SCAN, on three oxides and TiCoSb, whose gaps reach 2.2 eV, it fell short of all 14 measured coefficients, typically by a third."}, "notes": ["BoltzTraP2 interpolated the bands from 234 k-points that symmetry leaves distinct, and misses further points near the edges by about 1 meV.", "Each mass is that of one parabolic band with as many holes and the same conductivity or Seebeck coefficient.", "The values without an axis are for grains of all orientations side by side.", "While one sign of carrier conducts, the coefficient depends on how the relaxation time changes with energy, and not on its length. The second set of values has scattering in proportion to the density of states, which in doped crystals missed measurements by more, nearly always falling short, and sometimes had the wrong sign.", "The highest power factor is sought among the dopings of 10¹⁷ to 10²¹ per cm³ that give the coefficient the carriers' own sign, and leave the Fermi level within 0.5 eV of the gap.", "Doping only moves the Fermi level in the static crystal's bands, which is crude at 10²¹ per cm³. Phonon drag and polarons are left out, and whether the crystal can be so doped or so heated isn't calculated.", "The remaining notes are on the crystal's structure and ground state.", "With spin–orbit coupling a gap in r²SCAN is usually too narrow, so it needn't be nearer the real one than the gap without."], "values": {"net_doping_per_cm3": [1e+18, 1e+19, 1e+20, 1e+21], "seebeck_coefficient_microvolt_per_K": {"300 K": [485, 294, 128, 40], "600 K": [592, 396, 209, 80], "900 K": [656, 458, 267, 111]}, "seebeck_coefficient_with_scattering_by_density_of_states_microvolt_per_K": {"300 K": [377, 198, 78, 2], "600 K": [506, 312, 139, 19], "900 K": [572, 375, 188, 44]}, "seebeck_coefficient_by_axis_microvolt_per_K": {"a": {"300 K": [478, 288, 126, 40], "600 K": [589, 392, 207, 79], "900 K": [654, 456, 265, 110]}, "c": {"300 K": [505, 310, 133, 41], "600 K": [601, 404, 215, 81], "900 K": [662, 464, 271, 113]}}, "conductivity_over_relaxation_time_1e18_per_ohm_m_s": {"300 K": [0.07, 0.69, 6.6, 49], "600 K": [0.063, 0.62, 6.0, 46], "900 K": [0.056, 0.55, 5.4, 43]}, "conductivity_over_relaxation_time_by_axis_1e18_per_ohm_m_s": {"a": {"300 K": [0.077, 0.76, 6.9, 50], "600 K": [0.067, 0.66, 6.3, 48], "900 K": [0.058, 0.58, 5.6, 44]}, "c": {"300 K": [0.055, 0.56, 5.8, 46], "600 K": [0.055, 0.55, 5.4, 44], "900 K": [0.05, 0.5, 4.9, 41]}}, "fermi_level_below_the_valence_band_top_eV": {"300 K": [-0.07, 0.0, 0.08, 0.3], "600 K": [-0.21, -0.09, 0.05, 0.28], "900 K": [-0.38, -0.2, -0.01, 0.26]}, "conductivity_mass_in_electron_masses": {"300 K": [0.4, 0.41, 0.43, 0.58], "600 K": [0.45, 0.45, 0.47, 0.61], "900 K": [0.51, 0.51, 0.52, 0.65]}, "seebeck_mass_in_electron_masses": {"300 K": [0.94, 0.97, 1.1, 1.4], "600 K": [1.1, 1.1, 1.1, 1.4], "900 K": [1.2, 1.2, 1.2, 1.4]}, "highest_power_factor_over_relaxation_time_1e10_W_per_m_K2_s": {"300 K": 11, "600 K": 31, "900 K": 55}, "doping_at_that_power_factor_per_cm3": {"300 K": 1e+20, "600 K": 4e+20, "900 K": 6e+20}, "seebeck_coefficient_at_that_power_factor_microvolt_per_K": {"300 K": 128, "600 K": 122, "900 K": 137}, "gap_of_these_bands_eV": 2.74}, "structure": {"cell": {"a": 6.095, "c": 14.709}, "sites": [["Ba", "6c", 0, 0, 0.2512], ["Bi", "3a", 0, 0, 0], ["Nb", "3b", 0, 0, 0.5], ["O", "18f", 0.0297, 0.4612, 0.2446]], "relaxed_in": "r²SCAN", "starting_structure": "a calculated one from the Materials Project"}, "ground_state": {"method": "r²SCAN", "program": "dft", "energy_above_hull_meV_per_atom": 22, "magnetic_order": "none"}, "notes_on_the_results": {"notes": ["The bands are r²SCAN's, corrected by a fit to HSE06's own levels at 51 k-points. Near the edges the fit misses a point that is left out of it by about 1 meV, on average.", "The bands have a gap of 2.74 eV, against a gap of 2.08 eV in r²SCAN with spin–orbit coupling.", "Within 0.3 eV of their top, the valence bands have maxima at the zone-boundary point k = (0, 0, 1.5) (one valley) and at the zone-boundary point k = (0.5, 0, 0.5) (3 valleys, 0.03 eV lower). Here k is in the reciprocal axes of the conventional cell. Valleys with a barrier of under 15 meV between them count as one.", "The remaining notes are on the crystal's structure and ground state.", "Without spin–orbit coupling, a wide gap in r²SCAN of an oxide of Bi is typically within about 10% of the measured edge of absorption."]}, "run_times": {"this_property": ["r²SCAN+SOC single point with band energies, 5 runs (10 atoms, 4×4×4 k-mesh): from 6 s (bands at 6 k-points) to 47 s (bands at 109 k-points) on 16 vCPUs, summing to 87 s.", "Gaussian-process model of a hybrid's correction to the bands, 3 runs: 1 to 2 s each on 4 vCPUs (AMD EPYC), summing to 4 s.", "HSE06+SOC single point with band energies, 2 runs (10 atoms, 3×3×3 k-mesh, light settings): 2.3 min (bands at 25 k-points) and 2.9 min (bands at 20 k-points) on 16 vCPUs (Intel Xeon).", "BoltzTraP2, band interpolation and Boltzmann transport (10 atoms, 5 bands, 234 irreducible k-points): 5 s on 4 vCPUs (AMD EPYC).", "BoltzTraP2, band interpolation and search for valleys (10 atoms, 5 bands, 234 irreducible k-points): 3 s on 4 vCPUs (AMD EPYC).", "Together these used 1.8 vCPU-hours."]}}